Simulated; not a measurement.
{"series": "Au on Ga's site in different crystals, at a charge of −2, as a scatterer of heat", "what_changes": "the host, in order of its own conductivity", "about": "These values are gathered from the members' own records, and the series may have further members that aren't given here. A pair of members is compared in the methods that have both. The methods disagree on it if two put it in opposite orders, each by more than any stated margin, and it's otherwise too close to tell if one is within that margin. Signs are counted likewise. A percentage is null where the mean size is within the margin. Agreement between methods doesn't show that they're right.", "quantities": [{"quantity": "the thermal resistivity that 1e20 defects per cm³ add at 300 K, in m K/kW", "methods_and_checks": ["Each value is from VASP's force constants in that method, our T-matrix for one defect, and phono3py's Boltzmann equation, with our own sum over the three lowest branches. HSE06 and PBEsol take part of their force constants from r²SCAN, so the three aren't independent. Scattering by free carriers is left out, and for dopants that give them the measured added resistivity is typically four times r²SCAN's. For other impurities r²SCAN's is typically off by a factor of 1.6, either way. Both missed our pass mark of 1.5. Defects nearly always lower the conductivity, so the tally of signs says little here."], "members": [{"member": "GaAs", "r²SCAN": 21.9, "HSE06": 20.9, "PBEsol": 22.8}, {"member": "GaN", "note": "It's rough in PBEsol, for a reason that its own record gives.", "r²SCAN": 9.82, "PBEsol": 10.1}], "agreement": {"all methods": {"on_each_member's_sign": {"agree": 2, "disagree": 0}, "on_each_pair's_order": {"agree": 1, "disagree": 0}}, "PBEsol against r²SCAN": {"on_each_member's_sign": {"agree": 2, "disagree": 0}, "on_each_pair's_order": {"agree": 1, "disagree": 0}, "mean_difference": 0.59, "mean_absolute_difference_as_percent_of_the_mean_size": 3.7, "mean_absolute_difference_in_changes_between_members_as_percent_of_their_mean_size": 5.1}}}, {"quantity": "the fall in the conductivity, as a mean over directions, at 300 K with 1e20 defects per cm³, in per cent", "methods_and_checks": ["Each value is from VASP's force constants in that method, our T-matrix for one defect, and phono3py's Boltzmann equation, with our own sum over the three lowest branches. HSE06 and PBEsol take part of their force constants from r²SCAN, so the three aren't independent. Scattering by free carriers is left out, and for dopants that give them the measured added resistivity is typically four times r²SCAN's. For other impurities r²SCAN's is typically off by a factor of 1.6, either way. Both missed our pass mark of 1.5. Defects nearly always lower the conductivity, so the tally of signs says little here."], "members": [{"member": "GaAs", "r²SCAN": 48.6, "HSE06": 49.5, "PBEsol": 45.7}, {"member": "GaN", "note": "It's rough in PBEsol, for a reason that its own record gives.", "r²SCAN": 69.9, "PBEsol": 69.0}], "agreement": {"margin": 1.0, "all methods": {"on_each_member's_sign": {"agree": 2, "disagree": 0}, "on_each_pair's_order": {"agree": 1, "disagree": 0}}, "PBEsol against r²SCAN": {"on_each_member's_sign": {"agree": 2, "disagree": 0}, "on_each_pair's_order": {"agree": 1, "disagree": 0}, "mean_difference": -1.9, "mean_absolute_difference_as_percent_of_the_mean_size": 3.2, "mean_absolute_difference_in_changes_between_members_as_percent_of_their_mean_size": 9.4}}}, {"quantity": "the guest's mean stiffness against being moved alone, as a change in per cent from that of the atom that it replaces", "methods_and_checks": ["Each value is from VASP's force constants in that method, our T-matrix for one defect, and phono3py's Boltzmann equation, with our own sum over the three lowest branches. HSE06 and PBEsol take part of their force constants from r²SCAN, so the three aren't independent. Scattering by free carriers is left out, and for dopants that give them the measured added resistivity is typically four times r²SCAN's. For other impurities r²SCAN's is typically off by a factor of 1.6, either way. Both missed our pass mark of 1.5."], "members": [{"member": "GaAs", "r²SCAN": -37.0, "HSE06": -37.0, "PBEsol": -27.0}, {"member": "GaN", "note": "It's rough in PBEsol, for a reason that its own record gives.", "r²SCAN": -64.0, "PBEsol": -66.0}], "agreement": {"margin": 2.0, "all methods": {"on_each_member's_sign": {"agree": 2, "disagree": 0}, "on_each_pair's_order": {"agree": 1, "disagree": 0}}, "PBEsol against r²SCAN": {"on_each_member's_sign": {"agree": 2, "disagree": 0}, "on_each_pair's_order": {"agree": 1, "disagree": 0}, "mean_difference": 4.0, "mean_absolute_difference_as_percent_of_the_mean_size": 11.9, "mean_absolute_difference_in_changes_between_members_as_percent_of_their_mean_size": 44.4}}}]}